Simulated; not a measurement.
{"formula": "RbRa2Ni2F9", "space_group": "R3m", "property": "effective masses", "method": {"name": "r²SCAN+U without spin–orbit coupling or phonons, as the bare bands' conductivity masses, averaged over each edge's carriers at 300 K", "program": "The DFT code and BoltzTraP2 26.3.1"}, "notes": ["A carrier's mass is the harmonic mean over directions.", "The distance to the next band is the least at one k-point, among the states within 0.1 eV of the edge.", "A density-of-states mass is that of one band with both spins which would hold as many carriers.", "Spin–orbit coupling on its heavy atoms can change the masses markedly.", "The moments are held in their order, which a real crystal may have lost at 300 K. Another order, even of nearly the same energy, can halve or double a heavy mass.", "Values are capped at 50 mₑ. A heavier mass is only rough, and the interpolation's noise can make it far too light.", "These masses can depend strongly on the U, and with the same U two codes differed by a quarter in one of our tests. Real carriers in such a crystal may hop as small polarons, which are left out.", "Coordinates of k are in the reciprocal axes of the conventional cell.", "The remaining notes are on the crystal's structure and ground state.", "Nearly all the compounds of Ra from which the hull is built are copies of like elements' compounds, so a missing competing phase is likelier than usual.", "In our tests on five chlorides and bromides, the gap in r²SCAN with a U was up to 1.5 eV too narrow. We have tested no fluoride, whose gap may be several eV too narrow.", "r²SCAN+U can choose the wrong magnetic order, or give one to a crystal that really has none."], "caution": "Some of these results are doubtful; see the notes after them.", "values": {"electron_mass_mₑ": 11, "electron_masses_by_direction_mₑ": {"in the ab plane": 7.5, "along c": "over 50"}, "electron_density_of_states_mass_mₑ": 13, "effective_density_of_conduction_states_at_300_K_per_cm3": 1.2e+21, "conduction_bottom_at": "zone-boundary point k = (0.5, 0, 0.5)", "distance_to_the_next_conduction_band_of_its_spin_eV": 0.05, "distance_to_the_conduction_bottom_of_the_other_spin_eV": 0.03, "hole_mass_mₑ": "over 50", "hole_masses_by_direction_mₑ": {"in the ab plane": "over 50", "along c": "over 50"}, "hole_density_of_states_mass_mₑ": 33, "effective_density_of_valence_states_at_300_K_per_cm3": 4.8e+21, "valence_top_at": "zone-boundary point k = (0.5, 0, 0.5)", "distance_to_the_next_valence_band_of_its_spin_eV": 0.0, "distance_to_the_valence_top_of_the_other_spin_eV": 0.05}, "structure": {"cell": {"a": 5.854, "c": 21.418}, "sites": [["Rb", "3a", 0, 0, 0], ["Ra", "3a", 0, 0, 0.2149], ["Ra", "3a", 0, 0, 0.4207], ["Ni", "3a", 0, 0, 0.6057], ["Ni", "3a", 0, 0, 0.8244], ["F", "9b", 0.1633, 0.8367, 0.5456], ["F", "9b", 0.1661, 0.8339, 0.3183], ["F", "9b", 0.1655, 0.8345, 0.7771]], "relaxed_in": "r²SCAN+U (U = 2.4 eV on Ni)", "starting_structure": "a guess, made by putting other elements into another crystal's structure, with its cell estimated from like compounds, by learned potentials and a fit to DFT's volumes"}, "ground_state": {"method": "r²SCAN+U", "program": "dft", "energy_above_hull_meV_per_atom": 0, "magnetic_order": "ferrimagnetic"}, "notes_on_the_results": {"notes": ["Electrons, whose edge lies at the zone-boundary point k = (0.5, 0, 0.5): 7.51 mₑ in the ab plane and 240 along c, with a harmonic mean of 11.1. Their density-of-states mass, that of one band with both spins which would hold as many carriers as all their valleys do, is 13.3 mₑ. At the edge's own wavevector, the next band of its spin lies 0.22 eV higher. Among the states within 0.1 eV of the edge, that vertical distance falls to about 0.05 eV. The other spin's edge lies about 0.03 eV higher.", "Holes, whose edge lies at the zone-boundary point k = (0.5, 0, 0.5): 120 mₑ in the ab plane and 160 along c, with a harmonic mean of 130. Their density-of-states mass, that of one band with both spins which would hold as many carriers as all their valleys do, is 33.0 mₑ. At the edge's own wavevector, the next band of its spin lies 0.05 eV lower. Among the states within 0.1 eV of the edge, that vertical distance falls to zero. The other spin's edge lies about 0.05 eV lower.", "The remaining notes are on the crystal's structure and ground state.", "Its opposed Ni moments are equal, as in an antiferromagnet, and it counts as ferrimagnetic only because no symmetry relates their sites."], "on_the_method": {"known_error": "We have no test on magnets or on bands as narrow as its electrons' and holes', whose masses depend strongly on the functional and the U, and whose real carriers often hop as small polarons."}}, "run_times": {"this_property": ["r²SCAN+U single point with band energies, 4 runs (14 atoms, 196 k-points, spin-polarised): from 35 s (bands at 32 k-points) to 2.1 min (bands at 320 k-points) on 16 vCPUs (Intel Xeon), summing to 6.0 min.", "BoltzTraP2, band interpolation and Boltzmann transport (14 atoms, 14 bands, 161 irreducible k-points): 7 s on 4 vCPUs (AMD EPYC).", "Together these used 97 vCPU-minutes."]}}